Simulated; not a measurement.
{"subject": "Diffusion of one Nb adatom at an A step (with a square microfacet) of Mg(0001)", "series": ["Adatoms at an A step (with a square microfacet) of Mg(0001), in which the adatom changes", "Nb adatoms at an A step (with a square microfacet) of metals' close-packed faces, in which the substrate's metal changes"], "substrate": "The cell has Mg₁₀₈ and one adatom, in 9.53 × 22.60 Å at 90°, and is 26.3 Å high. It was cut from the hcp crystal (a = 3.177 Å in r²SCAN+rVV10, and r²SCAN+rVV10's c/a of 1.618), with close-packed rows along x, and its lowest 54 atoms are held. The slab is the vicinal (1 0 -1 8) face, whose straight steps have no kinks and lie only four or five rows apart. The clean slab was relaxed in each semilocal method, also from one random shake, which found nothing lower by over 0.02 eV. No other reconstruction was tried, whatever the real face does.", "method": {"r²SCAN+rVV10": "Plane-wave PAW in the DFT code, with a cutoff of 450 eV (the middle of a smooth one), 4 × 2 k-points shifted off Γ, Gaussian smearing of 0.15 eV extrapolated to zero, and a dipole correction. Spin is collinear, with a free moment. Each site and saddle is converged to 0.03 eV/Å on DFT's own forces, and each saddle's DFT curvature along its path is negative or nearly zero, unless a doubt says otherwise. Forces had an SCF tolerance of 1e-6 eV an atom, which is looser than the default. Each energy had the default, and the program's search for lower electronic states.", "PBEsol": "Converged in the same way at its own lattice constant (-0.0%), with a cutoff of 420 eV. Its points began at r²SCAN+rVV10's, and it had no search of its own for other sites or paths.", "RPBE": "Converged in the same way at its own lattice constant (+1.7%), with a cutoff of 420 eV. Its points began at r²SCAN+rVV10's, and it had no search of its own for other sites or paths.", "search": "The learned potential PET-MAD-S v1.6.0 and then PET-OMat-S v1.0.0, corrected to this case's 46 r²SCAN+rVV10 points, proposed the structures. From 22 unlike places it found 5 sites and traced 7 paths between sites, and 3 exchanges with one surface atom, of which DFT followed the lowest if it came within about 0.6 eV of the hops. Every energy here is DFT's, but which sites a saddle joins, and the stability of each point in other directions, rest on that corrected potential.", "left_out": "The energies have no zero-point or thermal part, and no spin–orbit coupling. The cell is neutral, and the surface has no defects but those named."}, "known_errors": ["Against 5 measured barriers along steps, r²SCAN+rVV10's median error is 35% (0.27 eV), and against 10 measured Ehrlich–Schwoebel barriers it is 0.15 eV (120% of their mean size), with 0.68 eV the worst. PBEsol's are 39% and 136%, and RPBE's 30% and 98%. Always guessing the median measured value would err by 18% and 0.05 eV (44%), so both miss our marks. It was noticed afterwards that one measured descent probably counts from a trap at the step's brink. Counted so, r²SCAN+rVV10's median error falls to 0.10 eV (85%), which still misses. Real steps have kinks, at which descent can be easier. On flat faces, mostly of metals, r²SCAN+rVV10's barriers have a median error of 26% against 87 measurements, which misses our mark of 20%.", "Against 26 measured adsorption energies of metal atoms, nearly all on metals, r²SCAN+rVV10's median error is 26% (0.53 eV; always guessing the measured median gives 15%), and it binds too strongly in 21. That misses our mark of 10%.", "A harder search from other starts, begun on another potential, was made for 7 random cases of this sort (1 slower one had not ended, and may do worse). It changed none of 27 barriers by over 0.03 eV, and 1 more had a value in only one of the searches. Rearranged structures are only met by chance, and it met one over 0.1 eV below the usual search's lowest in none of those cases.", "In 4 random cases at steps, one more layer with a finer k-mesh and more vacuum changed barriers by a mean of 0.02 eV (4% of their mean size) and at most 0.05 eV, and adsorption energies by a mean of 0.01 eV (1% or less of their mean size) and at most 0.01 eV. It changed one case's Ehrlich–Schwoebel barriers by more, from +0.09 to -0.06 eV by a hop, and from -0.07 to -0.16 by exchange. Wider terraces weren't tried. "], "meanings": "An adsorption energy is from the clean slab and the free atom, and is negative where the atom binds. The terrace's hop runs along the step, between the first and second rows behind the edge's own. A barrier for descending counts from the lowest site at the brink, or from the terrace's if the brink has none. An Ehrlich–Schwoebel barrier is the descent's saddle less that of the terrace's hop. In an exchange the adatom takes the place of an atom of the edge, and pushes it out to the step's foot. Exchange on the terrace and along the foot isn't covered, though on some (100) faces it is the terrace's easier move.", "doubts": ["Some of these results are doubtful; see the notes after them."], "energies_eV": {"barrier for hopping on the terrace": {"r²SCAN+rVV10": 0.09, "PBEsol": 0.061, "RPBE": 0.071}, "barrier for hopping along the step's foot": {"r²SCAN+rVV10": 0.365, "PBEsol": 0.354, "RPBE": 0.354}, "barrier for descending by a hop": {"r²SCAN+rVV10": 0.741, "PBEsol": 0.844, "RPBE": 0.696}, "Ehrlich–Schwoebel barrier, by a hop": {"r²SCAN+rVV10": 0.589, "PBEsol": 0.691, "RPBE": 0.534}, "barrier for descending by exchange": {"r²SCAN+rVV10": 0.016, "PBEsol": 0.001, "RPBE": 0.012}, "Ehrlich–Schwoebel barrier, by exchange": {"r²SCAN+rVV10": -0.136, "PBEsol": -0.152, "RPBE": -0.15}, "energy at the step's foot, from the terrace": {"r²SCAN+rVV10": -0.951, "PBEsol": -1.025, "RPBE": -0.882}, "adsorption energy at the step's foot": {"r²SCAN+rVV10": -3.533, "PBEsol": -3.962, "RPBE": -3.245}, "adsorption energy in the rearranged structure": {"r²SCAN+rVV10": -4.648}}, "agreement_between_methods": ["The barrier for hopping along the step's foot spans 0.011 eV among these 3 methods, or 3% of their mean size.", "The adsorption energy at the step's foot spans 0.717 eV among these 3 methods, or 20% of their mean size.", "Of descent by a hop and descent by exchange, descent by exchange is lower in r²SCAN+rVV10, PBEsol and RPBE.", "They agree on the sign of each energy that more than one of them gives."], "rates_per_second": {"about": "At 25, 100, 250 and 400 °C, for crossing one copy of that saddle from the site that its barrier counts from, by transition-state theory with no tunnelling or recrossing. Every method takes r²SCAN+rVV10's prefactors, which treat the adatom alone, on a held slab, as a quantum harmonic oscillator. The prefactors haven't been checked against measurements, and an error of 0.1 eV in a barrier changes a rate 49-fold at 25 °C and 5.6-fold at 400 °C.", "hopping on the terrace": {"prefactor": "1.4e12, 1.4e12, 1.4e12, 1.4e12 (from vibrations of 1.3, 2.2 and 3.7 THz at the site, and 2.1 and 3.7 THz across the saddle)", "note": "The barrier is under 3 kT from 25 °C in PBEsol and RPBE, and from 100 °C in r²SCAN+rVV10. The motion is then no longer by separate hops, and the rate is only a scale.", "r²SCAN+rVV10": "4.1e10, 8.4e10, 1.9e11, 2.9e11", "PBEsol": "1.3e11, 2.1e11, 3.6e11, 4.8e11", "RPBE": "8.7e10, 1.5e11, 2.8e11, 4.0e11", "fastest_over_slowest": "3.1, 2.5, 1.9, 1.6"}, "hopping along the step's foot": {"prefactor": "2.4e12, 2.4e12, 2.4e12, 2.4e12 (from vibrations of 2.5, 2.8 and 3.3 THz at the site, and 2.7 and 3.6 THz across the saddle)", "r²SCAN+rVV10": "1.6e6, 2.8e7, 7.2e8, 4.4e9", "PBEsol": "2.5e6, 3.9e7, 9.2e8, 5.3e9", "RPBE": "2.5e6, 3.9e7, 9.2e8, 5.3e9", "fastest_over_slowest": "1.5, 1.4, 1.3, 1.2"}, "descending by a hop": {"prefactor": "1.9e12, 1.9e12, 1.9e12, 1.9e12 (from vibrations of 1.6, 2.5 and 3.6 THz at the site, and 2.4 and 3.2 THz across the saddle)", "r²SCAN+rVV10": "5.6e-1, 1.8e2, 1.4e5, 5.3e6", "PBEsol": "1.0e-2, 7.4e0, 1.4e4, 8.9e5", "RPBE": "3.2e0, 7.4e2, 3.7e5, 1.1e7", "fastest_over_slowest": "3.2e2, 1.0e2, 27, 13"}, "descending by exchange": {"prefactor": "1.4e12, 1.4e12, 1.4e12, 1.4e12 (assumed to be that for hopping on the terrace, so these rates may be tenfold off or more)", "note": "The barrier is under 3 kT from 25 °C in r²SCAN+rVV10, PBEsol and RPBE. The motion is then no longer by separate hops, and the rate is only a scale.", "r²SCAN+rVV10": "7.4e11, 8.4e11, 9.6e11, 1.0e12", "PBEsol": "1.3e12, 1.3e12, 1.3e12, 1.4e12", "RPBE": "8.6e11, 9.5e11, 1.1e12, 1.1e12", "fastest_over_slowest": "1.8, 1.6, 1.4, 1.3"}}, "sites_and_saddles_in_r²SCAN+rVV10": {"terrace site": {"nearest_neighbours_A": "1 Mg at 2.80, 1 Mg at 2.81, 1 Mg at 3.12, 1 Mg at 3.22", "distance_beyond_the_edge's_row_A": -5.47, "height_over_the_edge's_row_A": 2.13, "most_displaced_atom_of_the_slab": "Mg, by 0.26 Å", "adatom's_Hirshfeld_moment_muB": 3.8, "cell's_moment_muB": 4.26, "change_in_the_work_function_eV": -0.2, "atoms_around_the_adatom_A": "Nb 0.00 0.00 0.00; Mg 1.68 0.60 -2.16; Mg -1.71 0.59 -2.15; Mg -0.01 -2.03 -2.38; Mg -0.01 2.99 -1.19; Mg 3.17 -2.09 -2.49; Mg -3.20 -2.09 -2.49"}, "saddle on the terrace": {"energy_over_the_terrace_site_eV": 0.09, "nearest_neighbours_A": "1 Mg at 2.74, 1 Mg at 2.90, 1 Mg at 2.97", "distance_beyond_the_edge's_row_A": -3.41, "height_over_the_edge's_row_A": 2.07, "most_displaced_atom_of_the_slab": "Mg, by 0.41 Å", "adatom's_Hirshfeld_moment_muB": 3.8, "cell's_moment_muB": 4.17, "change_in_the_work_function_eV": -0.2, "adatom's_rough_share_of_the_motion_along_the_path": 0.7, "atoms_around_the_adatom_A": "Nb 0.00 0.00 0.00; Mg -1.16 1.35 -2.08; Mg 0.63 -1.48 -2.41; Mg 2.16 1.13 -1.71; Mg -2.49 -1.41 -2.19; Mg 0.53 3.60 -1.10"}, "site at the brink": {"energy_over_the_terrace_site_eV": -0.062, "nearest_neighbours_A": "2 Mg at 2.81, 1 Mg at 3.10, 1 Mg at 3.15", "distance_beyond_the_edge's_row_A": -1.27, "height_over_the_edge's_row_A": 2.0, "most_displaced_atom_of_the_slab": "Mg, by 0.42 Å", "adatom's_Hirshfeld_moment_muB": 3.72, "cell's_moment_muB": 3.71, "change_in_the_work_function_eV": -0.21, "atoms_around_the_adatom_A": "Nb 0.00 0.00 0.00; Mg -0.98 -0.99 -2.44; Mg 0.79 2.09 -1.70; Mg 2.14 -0.80 -2.10; Mg -2.32 1.57 -1.45; Mg 0.66 -3.56 -2.77; Mg 3.94 1.69 -1.59"}, "saddle of the descent by a hop": {"energy_over_the_terrace_site_eV": 0.679, "nearest_neighbours_A": "2 Mg at 2.80", "distance_beyond_the_edge's_row_A": 1.14, "height_over_the_edge's_row_A": 1.78, "most_displaced_atom_of_the_slab": "Mg, by 0.16 Å", "adatom's_Hirshfeld_moment_muB": 4.22, "cell's_moment_muB": 4.31, "change_in_the_work_function_eV": -0.2, "adatom's_rough_share_of_the_motion_along_the_path": 0.91, "atoms_around_the_adatom_A": "Nb 0.00 0.00 0.00; Mg -1.70 -0.71 -2.11; Mg 1.71 -0.71 -2.11; Mg 0.00 -3.26 -2.37; Mg -1.58 1.86 -3.86; Mg 1.58 1.86 -3.86"}, "saddle of the descent by exchange": {"energy_over_the_terrace_site_eV": -0.046, "nearest_neighbours_A": "1 Mg at 2.77, 1 Mg at 2.88, 1 Mg at 2.97, 1 Mg at 3.27", "distance_beyond_the_edge's_row_A": -1.07, "height_over_the_edge's_row_A": 1.85, "most_displaced_atom_of_the_slab": "Mg, by 0.77 Å", "adatom's_Hirshfeld_moment_muB": 3.64, "cell's_moment_muB": 3.58, "change_in_the_work_function_eV": -0.17, "adatom's_rough_share_of_the_motion_along_the_path": 0.37, "atoms_around_the_adatom_A": "Nb 0.00 0.00 0.00; Mg -0.38 2.22 -1.62; Mg 1.36 -1.22 -2.23; Mg -1.78 -1.09 -2.12; Mg 2.69 1.33 -1.30; Mg -3.39 1.39 -1.36"}, "site at the step's foot": {"energy_over_the_terrace_site_eV": -0.951, "nearest_neighbours_A": "2 Mg at 2.89, 2 Mg at 3.00, 1 Mg at 3.05", "distance_beyond_the_edge's_row_A": 2.7, "height_over_the_edge's_row_A": -0.24, "most_displaced_atom_of_the_slab": "Mg, by 0.19 Å", "adatom's_Hirshfeld_moment_muB": 3.49, "cell's_moment_muB": 3.82, "change_in_the_work_function_eV": -0.04, "atoms_around_the_adatom_A": "Nb 0.00 0.00 0.00; Mg 1.63 -0.13 -2.38; Mg -1.64 -0.13 -2.38; Mg 1.60 -2.52 -0.28; Mg -1.60 -2.52 -0.28; Mg 0.00 2.53 -1.69; Mg 0.00 -2.76 -2.97"}, "saddle along the step's foot": {"energy_over_the_terrace_site_eV": -0.586, "nearest_neighbours_A": "1 Mg at 2.72, 1 Mg at 2.97, 1 Mg at 3.07, 1 Mg at 3.08", "distance_beyond_the_edge's_row_A": 3.06, "height_over_the_edge's_row_A": -0.42, "most_displaced_atom_of_the_slab": "Mg, by 0.48 Å", "adatom's_Hirshfeld_moment_muB": 3.56, "cell's_moment_muB": 3.72, "change_in_the_work_function_eV": -0.01, "adatom's_rough_share_of_the_motion_along_the_path": 0.82, "atoms_around_the_adatom_A": "Nb 0.00 0.00 0.00; Mg 0.00 -0.58 -2.65; Mg 0.00 -2.96 -0.26; Mg 1.56 2.14 -1.56; Mg -1.56 2.14 -1.56; Mg 3.07 -0.50 -1.99; Mg -3.08 -0.50 -1.99"}, "rearranged structure": {"energy_over_the_terrace_site_eV": -2.067, "nearest_neighbours_A": "1 Mg at 2.65, 2 Mg at 2.88, 1 Mg at 2.96, 2 Mg at 3.00, 1 Mg at 3.02, 1 Mg at 3.03, 2 Mg at 3.11", "distance_beyond_the_edge's_row_A": -5.46, "height_over_the_edge's_row_A": -0.33, "most_displaced_atom_of_the_slab": "Mg, by 3.71 Å, with its neighbours 1 Nb at 2.65 Å", "adatom's_Hirshfeld_moment_muB": 1.31, "cell's_moment_muB": 1.23, "change_in_the_work_function_eV": -0.2, "atoms_around_the_adatom_A": "Nb 0.00 0.00 0.00; Mg -0.01 -0.65 2.57; Mg -1.62 -0.24 -2.36; Mg 1.62 -0.24 -2.37; Mg 0.00 2.45 -1.66; Mg 1.53 -2.57 -0.05; Mg -1.54 -2.57 -0.06; Mg -1.50 2.37 1.12; Mg 1.50 2.38 1.12; Mg -3.07 -0.09 0.46; Mg 3.07 -0.09 0.46; Mg 0.00 -2.86 -2.84"}}, "clean_surface": {"work_function_eV": {"r²SCAN+rVV10": 3.79, "PBEsol": 3.72, "RPBE": 3.6}}, "free_atom": {"moment_muB": {"r²SCAN+rVV10": 5.0, "PBEsol": 5.0, "RPBE": 5.0}, "has_fractional_occupations_in": ["PBEsol"]}, "notes_on_the_results": {"doubts": ["The search met a structure in which the atom has gone beneath the surface, or displaced or reacted with its atoms, and which is 1.12 eV lower in r²SCAN+rVV10. So any barriers are those of a metastable adatom, and the barrier to that structure, which wasn't calculated, may be lower."]}, "run_times": ["r²SCAN+rVV10 relaxation of a bulk metal in the DFT code (2 atoms): 15 s on 8 vCPUs (AMD EPYC).", "r²SCAN+rVV10 relaxation of a clean slab (108 atoms): 662 s on 16 vCPUs (Intel Xeon 6975P-C).", "search for sites and paths on the learned potential PET-MAD-S v1.6.0 (109 atoms): 454 s on 8 vCPUs (Intel Xeon).", "r²SCAN+rVV10 single points that steer the search in the DFT code, 13 runs (109 atoms): 17 to 28 s each on one H100.", "search for sites and paths on the learned potential PET-OMat-S v1.0.0, corrected to the DFT points so far, 5 runs (109 atoms): 175 to 793 s each on 8 vCPUs (AMD EPYC, Intel Xeon).", "r²SCAN+rVV10 points that settle a minimum, and its search for lower states, in the DFT code, 5 runs (109 atoms): 34 to 57 s each on one H100.", "r²SCAN+rVV10 points that settle a saddle, and its search for lower states, in the DFT code, 6 runs (109 atoms): 46 to 66 s each on one H100.", "r²SCAN+rVV10 single point of a clean slab, with the search for lower states, in the DFT code (108 atoms): 617 s on 16 vCPUs (AMD EPYC).", "r²SCAN+rVV10 states of a free atom in the DFT code (1 atoms): 89 s on 8 vCPUs (AMD EPYC).", "r²SCAN+rVV10 single points for the adatom's vibrations in the DFT code, 6 runs (109 atoms): 45 to 61 s each on one H100.", "PBEsol relaxation of a bulk metal in the DFT code (2 atoms): 7 s on 8 vCPUs (AMD EPYC).", "PBEsol relaxation of a clean slab, 2 runs (108 atoms): 31 to 399 s each on 16 vCPUs (AMD EPYC, AMD EPYC 9755).", "PBEsol single point of a clean slab, with the search for lower states, in the DFT code (108 atoms): 446 s on 16 vCPUs (Intel Xeon 6975P-C).", "PBEsol states of a free atom in the DFT code (1 atoms): 28 s on 8 vCPUs (AMD EPYC).", "PBEsol points that settle a minimum, and its search for lower states, in the DFT code, 3 runs (109 atoms): 27 to 45 s each on one H100.", "PBEsol points that settle a saddle, and its search for lower states, in the DFT code, 5 runs (109 atoms): 36 to 55 s each on one H100.", "RPBE relaxation of a bulk metal in the DFT code (2 atoms): 7 s on 8 vCPUs (AMD EPYC).", "RPBE relaxation of a clean slab, 2 runs (108 atoms): 67 to 487 s each on 16 vCPUs (Intel Xeon).", "RPBE single point of a clean slab, with the search for lower states, in the DFT code (108 atoms): 505 s on 16 vCPUs (AMD EPYC 9755).", "RPBE states of a free atom in the DFT code (1 atoms): 17 s on 8 vCPUs (AMD EPYC).", "RPBE points that settle a minimum, and its search for lower states, in the DFT code, 3 runs (109 atoms): 29 to 41 s each on one H100.", "RPBE points that settle a saddle, and its search for lower states, in the DFT code, 5 runs (109 atoms): 31 to 44 s each on one H100."]}